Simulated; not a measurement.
{"formula": "AgAl(SeO4)2", "space_group": "C2/m", "property": "relaxed structure and formation energy", "method": {"name": "r²SCAN", "program": "dft", "known_error": "On oxides and halides in our tests, it missed measured formation enthalpies by 0.07 eV per atom and volumes by 1% on average. Its competing phases and elements may have used one too. Put on one zero, their energies agreed within 0.13 meV per atom in nine of ten, but about one magnetic run in fifty ended in another state."}, "notes": ["The hull is built from a list of measured and predicted phases of these elements, in the same method. Most of those were relaxed by a learned potential and then loosely by DFT, which in a few left the potential's cell as it was.", "In our tests the cohesive energies of 22 transition metals missed by 0.4 eV per atom on average, and a compound carries its elements' errors in proportion.", "A label such as O1 counts that element's sites, in the structure's order.", "Through its 6 O, Ag shares edges with 2 Al, and corners with 6 Se. Through its 6 O, Al shares edges with 2 Ag, and corners with 6 Se. Through its 4 O, Se shares corners with 3 Ag and 3 Al.", "The formation energy is relative to fcc Ag, fcc Al, trigonal Se and O₂ molecules.", "Our list of phases has no other structure of this formula, so none was compared.", "r²SCAN puts Cu's and Ag's filled d levels too high, so such a compound's gap is typically 0.8 to 1.5 eV too narrow, and can close."], "caution": "Some of these results are doubtful; see the notes after them.", "values": {"formation_energy_eV_per_atom": -1.164, "energy_above_hull_meV_per_atom": 0, "cohesive_energy_eV_per_atom": 4.02, "band_gap_eV": 2.39, "gap_is_direct": false, "least_direct_gap_eV": 2.55, "density_g_per_cm3": 4.49, "volume_Å3_per_atom": 12.97, "magnetic_order": "none", "dimensions_of_bonding": 3, "is_polar": false, "nearest_neighbours_Å": {"Se–O": 1.61, "Al–O": 1.85, "Ag–O": 2.45}, "neighbours": {"Ag": "6 O (2 at 2.45 and 4 at 2.60 Å)", "Al": "6 O (2 at 1.85 and 4 at 1.92 Å) [AlO₆ octahedron]", "Se": "4 O (1 at 1.61, 1 at 1.64 and 2 at 1.66 Å) [SeO₄ tetrahedron, angles 107 to 117°]", "O1": "1 Se at 1.64 Å and 1 Al at 1.85 Å (Se–O–Al 138°)", "O2": "1 Se at 1.61 Å and 1 Ag at 2.45 Å (Se–O–Ag 128°)", "O3": "1 Se at 1.66 Å, 1 Al at 1.92 Å (Se–O–Al 133°) and 1 Ag at 2.60 Å"}, "shortest_distances_of_other_pairs_Å": {"Ag–Al": 3.62}, "lowest_mixture_of_other_formulas": [{"formula": "Al2(SeO4)3", "space_group": "R-3", "share_of_atoms": 0.708, "formation_energy_eV_per_atom": -1.421, "structure_is_from": "the Materials Project"}, {"formula": "Ag2SeO4", "space_group": "Fddd", "share_of_atoms": 0.292, "formation_energy_eV_per_atom": -0.54, "structure_is_from": "the Materials Project"}], "energy_above_that_mixture_meV_per_atom": 0}, "structure": {"cell": {"a": 8.101, "b": 5.314, "c": 7.237, "beta": 87.74}, "sites": [["Ag", "2a", 0, 0, 0], ["Al", "2c", 0, 0, 0.5], ["Se", "4i", 0.3627, 0, 0.2863], ["O", "4i", 0.2276, 0, 0.4617], ["O", "4i", 0.2903, 0, 0.0822], ["O", "8j", 0.0172, 0.2488, 0.6905]], "relaxed_in": "r²SCAN", "before_relaxation": {"source": "a calculated one, made by putting other elements into a structure from the Materials Project or the Crystallography Open Database and relaxing it with the learned potential PET-OMat", "space_group": "C2/m", "cell": {"a": 8.245, "b": 5.402, "c": 7.456, "beta": 90.22}, "sites": [["Ag", "2a", 0, 0, 0], ["Al", "2c", 0, 0, 0.5], ["Se", "4i", 0.3538, 0, 0.2919], ["O", "4i", 0.2246, 0, 0.4646], ["O", "4i", 0.2739, 0, 0.0899], ["O", "8j", 0.0243, 0.2486, 0.687]]}}, "notes_on_the_results": {"notes": ["DFT reaches this structure both by itself and after a learned potential has taken the relaxation's first steps. Its relaxation looked for no distortion of lower symmetry, except any that an order of spins or orbitals brings. A separate calculation of its harmonic phonons, in the same method, gave an imaginary mode. That may mean that the crystal would distort at 0 K. These values are for the structure as given.", "The relaxed crystal is itself among the listed phases, one built by analogy with a form of TlAlSe₂O₈.", "No moments survive from a start with parallel spins.", "The band gap is indirect, from the zone-boundary point k = (0.5, 0.5, 0.5) to Γ. The least direct gap lies at Γ. Here k is in the reciprocal axes of the conventional cell."]}, "run_times": {"relaxation_and_ground_state": ["The learned potential PET-MAD, first guess at the structure, which DFT may not use (12 atoms): 17 s on 4 vCPUs (AMD EPYC).", "r²SCAN single point, 3 runs (12 atoms): from 13 s (64 k-points, spin-polarised) to 18 s (240 k-points) on 4 vCPUs (AMD EPYC), summing to 44 s.", "r²SCAN relaxation, 2 runs (12 atoms): 12 s (64 k-points, 6 steps) and 12 s (48 k-points, 7 steps) on 4 vCPUs (AMD EPYC).", "r²SCAN single point with band energies (12 atoms, 64 k-points, bands at 130 k-points): 7 s on 16 vCPUs (AMD EPYC).", "r²SCAN single point with band energies (12 atoms, 64 k-points, bands at 28 k-points): 9 s on 4 vCPUs (AMD EPYC).", "Together these used 8.1 vCPU-minutes."]}}